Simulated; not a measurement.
{"molecule": "Mo(CO)5(N2)", "what": "How pentacarbonyl(dinitrogen)molybdenum ionises, takes up an electron and breaks into ions, in the gas", "formula": "C5MoN2O5", "ligands": {"CO": "carbonyl", "N2": "dinitrogen"}, "about": "Each species is calculated as one molecule in vacuum, in its lowest form found. Molecules are chosen to fill series, and some have never been made.", "series": ["The ions of M(CO)5(N2), in the gas", "The ions of Mo(CO)5L (L neutral), in the gas", "The ions of Mo(CO)ₙ(N2), in the gas", "Ions by the loss of CO from M(CO)5(N2), in the gas", "Ions by the loss of CO from Mo(CO)5L (L neutral), in the gas", "Ions by the loss of CO from Mo(CO)ₙ(N2), in the gas", "Ions by the loss of N2 from M(CO)5(N2), in the gas", "Ions by the loss of L from Mo(CO)5L (L neutral), in the gas", "Ions by the loss of N2 from Mo(CO)ₙ(N2), in the gas"], "method": {"program": "PySCF 2.15.1, with density fitting. Our own code converges most of its orbitals, by direct minimisation, moves the atoms, and does some of its sums in a faster order.", "structures": "Relaxed in ωB97X-D3(BJ) and def2-TZVP (def2-SVP on C and H past 12 atoms), with core potentials beyond Kr, and with diffuse s and p functions for an anion. Differences of its forces gave the harmonic vibrations. Hirshfeld's charges and spins rest on spherical, spin-restricted Hartree–Fock atoms in their ground configurations, with fractional fillings.", "search": "A neutral's shapes, conformers and spins were searched with the learned potential OrbMol-v2, and then with DFT. Each ion was relaxed in its likely spins, first in def2-SVP, from the neutral's structure, from forms that the potential proposed and, with up to 8 atoms, from stretched and bent ones. It's the lowest form that any start reached, even if its bonds changed. Other isomers weren't searched for, and may lie lower.", "energies": "Differences of single points on those structures, with all electrons and scalar relativity (X2C), in x2c-TZVPPall with diffuse s, p and d functions (on H, x2c-TZVPall with a diffuse s). Each electronic state is the lowest found in ωB97X-D3(BJ), and the other methods start from it. Open shells are unrestricted, and so is a singlet where that was found to lower it. The main method is ωB97M-V, whose VV10 term is added after convergence, and B2GP-PLYP is a double hybrid. Each species has the spin that is lowest in ωB97M-V, unless all three other functionals put another lower. PBE0, and r²SCAN more so, tend to spread a hole or an extra electron too widely, which makes such ions too stable. An anion counts only if it holds its electron, in ωB97M-V and at its own structure, since the energy of one that doesn't depends on the basis.", "shared_terms": "Every method's value includes the same spin–orbit shift, from two-component X2C with Boettger's screening, in a split-valence basis, with 30% exact and 70% non-collinear Slater exchange, whose spin part is scaled where a transition metal's spin would otherwise change. In tests that scaling itself lowered a state by up to 0.14 eV (2% of an ionisation energy), and which states had it isn't recorded. The shift can also miss much of a degenerate level's lowering, which matters most in small radicals of heavy metals. Adiabatic values and thresholds are for 0 K, with the same unscaled zero-point energies. Vertical ones have none. An affinity is positive where the anion lies below the neutral.", "neutrals_whose_search_was_refined_in_PBE0-D3(BJ)_in_dft": ["Mo(CO)5(N2)", "Mo(CO)4(N2)", "CO", "Mo(CO)5", "N2"]}, "checks_against_measurements": ["On 24 measured vertical ionisation energies of transition metals' compounds (d⁰ and d¹⁰ halides and oxides, metallocenes and two carbonyls), ωB97M-V is off by a mean of 0.22 eV (2.3%), which passes the limit of 5% that was set beforehand, as do its trends. Its mean signed error is -0.7%, and its largest is 0.64 eV. Its differences between related molecules are 32% off, and 27 of the 30 that are clearly not zero have the right sign. The other methods' mean errors are PBE0-D3(BJ) 3.5% on 24, r²SCAN-D4 4.2% on 24, B2GP-PLYP-D3(BJ) 4.2% on 24, CCSD(T) 1.6% on 16.", "On 23 measured adiabatic ionisation energies of transition metals' compounds (small oxides, carbonyls, Cp compounds and three monofluorides), ωB97M-V is off by a mean of 0.22 eV (2.9%), which passes the limit of 5% that was set beforehand, as do its trends. It had no case like this one, so this counts as unchecked.", "On 36 measured adiabatic electron affinities of transition metals' compounds (mostly oxides and carbonyls, with only two halides), ωB97M-V is off by a mean of 0.20 eV (9.8%), which passes the limit of 12% that was set beforehand, as do its trends. It had no case like this one, so this counts as unchecked.", "On 14 measured vertical detachment energies (two thirds of them of metal halides' closed-shell anions), ωB97M-V is off by a mean of 0.13 eV (2.7%), but that is too few to judge. It gave no value for 1 more. Its mean signed error is -2.0%, and its largest is 0.22 eV. Its differences between related molecules are 17% off, and 5 of the 5 that are clearly not zero have the right sign. The other methods' mean errors are PBE0-D3(BJ) 11.1% on 14, r²SCAN-D4 15.0% on 14, B2GP-PLYP-D3(BJ) 5.4% on 14, CCSD(T) 1.2% on 14.", "On 16 measured thresholds of dissociative ionisation (of halomethanes, three hydrides and three carbonyls), ωB97M-V is off by a mean of 0.25 eV (2.1%), which passes the limit of 3% that was set beforehand, as do its trends. It had no case like this one, so this counts as unchecked.", "Vertical affinities and the other thresholds have no check of their own."], "check_of_the_search": "120 of these molecules, of up to 25 atoms, were drawn at random and calculated again from other starts, with twice the search. Of 63 main-group ones, 59 kept their ionisation energies and adiabatic affinity within 0.05 eV (about 0.5% of an ionisation energy), and in 1 a value changed by over 0.2 eV or only one search found the ion. Of 57 with a transition metal, 54 kept their ionisation energies and adiabatic affinity within 0.05 eV (about 0.5% of an ionisation energy), and in none a value changed by over 0.2 eV or only one search found the ion.", "check_in_a_second_code": "Psi4 1.11 repeated ωB97M-V's single points for 56 small molecules drawn at random, from its own first guess and with no search for the electronic state. Of 99 adiabatic ionisation energies and affinities, 88 agree within 0.02 eV (about 0.2% of an ionisation energy, or 1% of an affinity), and 9 differ by over 0.1 eV. In 8 of those Psi4's total energies are the higher, as they would be if it stopped in a higher state. The median difference is 0.3 meV. ", "doubts": ["Some of these results are doubtful; see the notes after them."], "ionisation": {"vertical_ionisation_energy": {"eV": {"ωB97M-V": 8.08, "PBE0-D3(BJ)": 8.45, "r²SCAN-D4": 8.59, "B2GP-PLYP-D3(BJ)": 8.5}, "agreement": "They agree on its sign, and span 0.51 eV (6% of ωB97M-V's).", "of_which_eV": {"spin–orbit": -0.02}}, "adiabatic_ionisation_energy": {"eV": {"ωB97M-V": 7.74, "PBE0-D3(BJ)": 8.23, "r²SCAN-D4": 8.44, "B2GP-PLYP-D3(BJ)": 8.32}, "agreement": "They agree on its sign, and span 0.70 eV (9% of ωB97M-V's).", "of_which_eV": {"zero-point": -0.04, "spin–orbit": -0.01}}, "the_ion's_relaxation_from_the_neutral's_structure_in_ωB97M-V_eV": -0.31, "the_orbital_that_is_emptied_in_ωB97M-V": {"percent_on": {"Mo 4d": 67, "O 2p": 16, "C 2p": 10, "N 2p": 4}, "rms_radius_Å": 1.9, "without_that_electron_it_is_a": "doublet"}}, "attachment": {"vertical_electron_affinity": {"eV": {"ωB97M-V": 0.22, "PBE0-D3(BJ)": 0.57, "r²SCAN-D4": 0.71, "B2GP-PLYP-D3(BJ)": 0.29}, "agreement": "They agree on its sign, and span 0.49 eV (223% of ωB97M-V's).", "of_which_eV": {"spin–orbit": 0.0}}, "adiabatic_electron_affinity": {"the_ion_is": "loosely held pieces", "eV": {"ωB97M-V": 1.05, "PBE0-D3(BJ)": 1.18, "r²SCAN-D4": 1.29, "B2GP-PLYP-D3(BJ)": 1.09}, "agreement": "They agree on its sign, and span 0.24 eV (23% of ωB97M-V's).", "of_which_eV": {"zero-point": 0.09, "spin–orbit": 0.0}}, "anion's_vertical_detachment_energy": {"the_ion_is": "loosely held pieces", "eV": {"ωB97M-V": 2.07, "PBE0-D3(BJ)": 2.25, "r²SCAN-D4": 2.31, "B2GP-PLYP-D3(BJ)": 2.17}, "agreement": "They agree on its sign, and span 0.24 eV (12% of ωB97M-V's).", "of_which_eV": {"spin–orbit": 0.0}}, "the_ion's_relaxation_from_the_neutral's_structure_in_ωB97M-V_eV": -0.73, "the_extra_electron's_orbital_in_the_relaxed_anion_in_ωB97M-V": {"percent_on": {"C 2p": 46, "Mo 4d": 21, "O 2p": 18, "Mo 5s": 5, "beyond the free atoms' filled and partly filled shells": 6}, "rms_radius_Å": 2.2, "without_that_electron_it_is_a": "singlet"}, "notes": ["Mo(CO)5(N2)⁻ has 1 stretched or broken Mo–N bond (4.57 Å). Without the long bond, its pieces are C5MoO5 (Hirshfeld charge -0.99) and N2 (Hirshfeld charge -0.01).", "A spectrum is unlikely to show the adiabatic value, since that form is so unlike the neutral, and a barrier may lie between them."]}, "breaking": {"a_threshold_is": "The least energy that an electron has to bring, for two parts at rest in their lowest forms. An ion can appear later than that, since no barrier or rate of breaking is calculated, and attachment happens only at the molecule's resonances, which aren't calculated either. A negative threshold means that the step gives out energy. To break a bond into neutrals or an ion pair, an electron usually has to excite the molecule first, which can take several eV more than the energy given. Only the breaks that are listed were calculated, and another, such as one within a ligand or the loss of H2 or HX, may need less.", "breaks": [{"parts": [{"species": "Mo(CO)4(N2)", "name": "tetracarbonyl(dinitrogen)molybdenum", "spins": {"Mo(CO)4(N2)": "singlet", "Mo(CO)4(N2)⁺": "doublet", "Mo(CO)4(N2)⁻": "doublet"}, "in_ωB97M-V_eV": {"adiabatic ionisation energy": 7.65, "adiabatic electron affinity": 1.56}}, {"species": "CO", "name": "carbon monoxide", "spins": {"CO": "singlet", "CO⁺": "doublet"}, "in_ωB97M-V_eV": {"adiabatic ionisation energy": 14.21}, "notes": ["No form of CO⁻ was found that holds its electron and lies less than 1 eV above CO, in ωB97X-D3(BJ) and without zero-point energy."]}], "thresholds": [{"bond dissociation energy at 0 K": "Mo(CO)5(N2) → Mo(CO)4(N2) + CO", "eV": {"ωB97M-V": 1.52, "PBE0-D3(BJ)": 1.69, "r²SCAN-D4": 1.71, "B2GP-PLYP-D3(BJ)": 1.71}, "agreement": "They agree on its sign, and span 0.19 eV (12% of ωB97M-V's).", "of_which_eV": {"zero-point": -0.09, "spin–orbit": 0.0}}, {"dissociative ionisation": "e⁻ + Mo(CO)5(N2) → Mo(CO)4(N2)⁺ + CO + 2 e⁻", "eV": {"ωB97M-V": 9.17, "PBE0-D3(BJ)": 9.8, "r²SCAN-D4": 10.03, "B2GP-PLYP-D3(BJ)": 9.94}, "agreement": "They agree on its sign, and span 0.86 eV (9% of ωB97M-V's).", "of_which_eV": {"zero-point": -0.12, "spin–orbit": 0.0}, "dissociation_energy_of_Mo(CO)5(N2)⁺_into_these_in_ωB97M-V_eV": 1.44}, {"dissociative ionisation": "e⁻ + Mo(CO)5(N2) → Mo(CO)4(N2) + CO⁺ + 2 e⁻", "eV": {"ωB97M-V": 15.73, "PBE0-D3(BJ)": 15.66, "r²SCAN-D4": 15.54, "B2GP-PLYP-D3(BJ)": 15.74}, "agreement": "They agree on its sign, and span 0.20 eV (1% of ωB97M-V's).", "of_which_eV": {"zero-point": -0.09, "spin–orbit": 0.0}, "dissociation_energy_of_Mo(CO)5(N2)⁺_into_these_in_ωB97M-V_eV": 8.0}, {"dissociative attachment": "e⁻ + Mo(CO)5(N2) → Mo(CO)4(N2)⁻ + CO", "eV": {"ωB97M-V": -0.04, "PBE0-D3(BJ)": -0.16, "r²SCAN-D4": -0.3, "B2GP-PLYP-D3(BJ)": -0.07}, "agreement": "They leave its sign open, as one is within 0.05 eV of zero, and span 0.26 eV.", "of_which_eV": {"zero-point": -0.12, "spin–orbit": 0.0}, "dissociation_energy_of_Mo(CO)5(N2)⁻_into_these_in_ωB97M-V_eV": 1.01}, {"ion pair": "e⁻ + Mo(CO)5(N2) → Mo(CO)4(N2)⁻ + CO⁺ + e⁻", "eV": {"ωB97M-V": 14.18, "PBE0-D3(BJ)": 13.82, "r²SCAN-D4": 13.53, "B2GP-PLYP-D3(BJ)": 13.95}, "agreement": "They agree on its sign, and span 0.65 eV (5% of ωB97M-V's).", "of_which_eV": {"zero-point": -0.12, "spin–orbit": 0.0}}]}, {"parts": [{"species": "Mo(CO)5", "name": "pentacarbonylmolybdenum", "spins": {"Mo(CO)5": "singlet", "Mo(CO)5⁺": "doublet", "Mo(CO)5⁻": "doublet"}, "in_ωB97M-V_eV": {"adiabatic ionisation energy": 7.85, "adiabatic electron affinity": 1.77}}, {"species": "N2", "name": "nitrogen", "spins": {"N2": "singlet", "N2⁺": "doublet"}, "in_ωB97M-V_eV": {"adiabatic ionisation energy": 15.95}, "notes": ["No form of N2⁻ was found that holds its electron and lies less than 1 eV above N2, in ωB97X-D3(BJ) and without zero-point energy."]}], "thresholds": [{"bond dissociation energy at 0 K": "Mo(CO)5(N2) → Mo(CO)5 + N2", "eV": {"ωB97M-V": 0.77, "PBE0-D3(BJ)": 0.87, "r²SCAN-D4": 0.92, "B2GP-PLYP-D3(BJ)": 0.94}, "agreement": "They agree on its sign, and span 0.17 eV (22% of ωB97M-V's).", "of_which_eV": {"zero-point": -0.08, "spin–orbit": 0.0}}, {"dissociative ionisation": "e⁻ + Mo(CO)5(N2) → Mo(CO)5⁺ + N2 + 2 e⁻", "eV": {"ωB97M-V": 8.62, "PBE0-D3(BJ)": 9.18, "r²SCAN-D4": 9.41, "B2GP-PLYP-D3(BJ)": 9.35}, "agreement": "They agree on its sign, and span 0.79 eV (9% of ωB97M-V's).", "of_which_eV": {"zero-point": -0.11, "spin–orbit": -0.01}, "dissociation_energy_of_Mo(CO)5(N2)⁺_into_these_in_ωB97M-V_eV": 0.89}, {"dissociative ionisation": "e⁻ + Mo(CO)5(N2) → Mo(CO)5 + N2⁺ + 2 e⁻", "eV": {"ωB97M-V": 16.72, "PBE0-D3(BJ)": 16.6, "r²SCAN-D4": 16.48, "B2GP-PLYP-D3(BJ)": 16.5}, "agreement": "They agree on its sign, and span 0.24 eV (1% of ωB97M-V's).", "of_which_eV": {"zero-point": -0.08, "spin–orbit": 0.0}, "dissociation_energy_of_Mo(CO)5(N2)⁺_into_these_in_ωB97M-V_eV": 8.99}, {"dissociative attachment": "e⁻ + Mo(CO)5(N2) → Mo(CO)5⁻ + N2", "eV": {"ωB97M-V": -1.0, "PBE0-D3(BJ)": -1.13, "r²SCAN-D4": -1.22, "B2GP-PLYP-D3(BJ)": -1.02}, "agreement": "They agree on its sign, and span 0.22 eV (22% of ωB97M-V's).", "of_which_eV": {"zero-point": -0.11, "spin–orbit": 0.0}, "dissociation_energy_of_Mo(CO)5(N2)⁻_into_these_in_ωB97M-V_eV": 0.04}, {"ion pair": "e⁻ + Mo(CO)5(N2) → Mo(CO)5⁻ + N2⁺ + e⁻", "eV": {"ωB97M-V": 14.95, "PBE0-D3(BJ)": 14.6, "r²SCAN-D4": 14.34, "B2GP-PLYP-D3(BJ)": 14.55}, "agreement": "They agree on its sign, and span 0.61 eV (4% of ωB97M-V's).", "of_which_eV": {"zero-point": -0.12, "spin–orbit": 0.0}}]}], "notes": ["In ωB97M-V the lowest dissociative ionisation here is e⁻ + Mo(CO)5(N2) → Mo(CO)5⁺ + N2 + 2 e⁻, at 8.62 eV. It's the lowest in the other methods too.", "In ωB97M-V the lowest dissociative attachment here is e⁻ + Mo(CO)5(N2) → Mo(CO)5⁻ + N2, at -1.00 eV. It's the lowest in the other methods too."]}, "structures": [{"species": "Mo(CO)5(N2)", "spin": "singlet", "in_ωB97X-D3(BJ)": {"parts": [{"part": "Mo", "count": 1, "Hirshfeld_charge_e": 0.2}, {"part": "CO", "count": 1, "distances_Å": {"Mo–C": 1.997}, "Hirshfeld_charge_e": -0.09}, {"part": "CO", "count": 4, "distances_Å": {"Mo–C": 2.058}, "Hirshfeld_charge_e": -0.04}, {"part": "N2", "count": 1, "distances_Å": {"Mo–N": 2.172}, "Hirshfeld_charge_e": 0.04}], "angles_degrees": {"C–Mo–C": [89, 90, 178], "C–Mo–N": [91, 180]}, "zero_point_energy_eV": 1.361, "atoms_Å": "Mo 0.000 0.000 0.000; C 0.145 1.173 -1.610; O 0.225 1.846 -2.535; C -1.597 -0.952 -0.883; O -2.478 -1.455 -1.406; C -1.284 1.372 0.839; O -1.994 2.155 1.270; C 1.287 -1.334 -0.896; O 2.002 -2.049 -1.424; C 1.604 0.993 0.825; O 2.496 1.565 1.249; N -0.162 -1.274 1.751; N -0.243 -1.916 2.634"}}, {"species": "Mo(CO)5(N2)⁺", "spin": "doublet", "⟨S²⟩_in_ωB97M-V": 0.75, "starts_relaxed": {"by the learned potential": 24, "by DFT": 2}, "in_ωB97X-D3(BJ)": {"parts": [{"part": "Mo", "count": 1, "Hirshfeld_charge_e": 0.34, "Hirshfeld_spin": 0.7}, {"part": "CO", "count": 1, "distances_Å": {"Mo–C": 2.079}, "Hirshfeld_charge_e": 0.11, "Hirshfeld_spin": 0.1}, {"part": "CO", "count": 4, "distances_Å": {"Mo–C": 2.108}, "Hirshfeld_charge_e": 0.1, "Hirshfeld_spin": 0.04}, {"part": "N2", "count": 1, "distances_Å": {"Mo–N": 2.211}, "Hirshfeld_charge_e": 0.15, "Hirshfeld_spin": 0.05}], "angles_degrees": {"C–Mo–C": [85, 89, 90, 95, 96, 179], "C–Mo–N": [90, 180]}, "zero_point_energy_eV": 1.319, "atoms_Å": "Mo 0.000 0.000 0.000; C -1.682 -0.324 1.178; O -2.595 -0.504 1.817; C -0.874 -1.158 -1.530; O -1.368 -1.762 -2.345; C -0.974 1.615 -0.942; O -1.520 2.461 -1.452; C 0.852 1.157 1.543; O 1.301 1.755 2.389; C 0.960 -1.615 0.954; O 1.466 -2.467 1.493; N 1.789 0.336 -1.254; N 2.673 0.503 -1.873"}}, {"species": "Mo(CO)5(N2)⁻", "spin": "doublet", "⟨S²⟩_in_ωB97M-V": 0.76, "spins_relaxed": ["doublet", "quartet"], "starts_relaxed": {"by the learned potential": 18, "by DFT": 4}, "in_ωB97X-D3(BJ)": {"parts": [{"part": "Mo", "count": 1, "Hirshfeld_charge_e": 0.11, "Hirshfeld_spin": 0.34}, {"part": "CO", "count": 1, "distances_Å": {"Mo–C": 1.935}, "Hirshfeld_charge_e": -0.26, "Hirshfeld_spin": -0.04}, {"part": "CO", "count": 4, "distances_Å": {"Mo–C": 2.033}, "Hirshfeld_charge_e": -0.21, "Hirshfeld_spin": 0.17}, {"part": "N2", "count": 1, "distances_Å": {"Mo–N": 4.569}, "Hirshfeld_charge_e": -0.01, "Hirshfeld_spin": 0.01}], "angles_degrees": {"C–Mo–C": [89, 90, 94, 172], "C–Mo–N": [49, 50, 119, 126]}, "zero_point_energy_eV": 1.267, "atoms_Å": "Mo 0.000 0.000 0.000; C 1.119 0.839 -1.337; O 1.793 1.343 -2.143; C -1.350 -0.699 -1.350; O -2.106 -1.091 -2.135; C -1.150 1.654 0.275; O -1.791 2.609 0.413; C 0.984 -1.774 -0.095; O 1.556 -2.778 -0.168; C 1.176 0.576 1.552; O 1.858 0.914 2.426; N 1.984 -2.461 3.299; N 2.974 -2.299 2.873"}}], "notes_on_the_results": {"doubts": ["ωB97M-V lies 0.63 eV outside the other functionals' range for e⁻ + Mo(CO)5(N2) → Mo(CO)4(N2)⁺ + CO + 2 e⁻ (and over 0.3 eV for the vertical ionisation energy, the adiabatic ionisation energy and 2 more thresholds), so the main value is unsure. In smaller compounds of transition metals where it did so, CCSD(T) usually lay towards the others."]}, "run_times": ["ωB97X-D3(BJ) relaxations of a neutral species, with its vibrations, and its single points in four functionals and with spin–orbit coupling, and its ions at that structure, its Hartree–Fock orbitals and its dipole in small fields, in PySCF (13 atoms): 2,223 s on 16 vCPUs (AMD EPYC).", "search over the ions' shapes, conformers and spins, with the learned potential OrbMol-v2, 3 runs (11 to 13 atoms): 57 to 88 s each on 4 vCPUs (AMD EPYC).", "ωB97X-D3(BJ) relaxations of a cation, with its vibrations, and its single points in four functionals and with spin–orbit coupling, in PySCF (13 atoms): 1,533 s on 16 vCPUs (Intel Xeon).", "ωB97X-D3(BJ) relaxations of an anion, with its vibrations, and its single points in four functionals and with spin–orbit coupling, in PySCF (13 atoms): 3,579 s on 16 vCPUs (AMD EPYC).", "ωB97X-D3(BJ) relaxations of a neutral species, with its vibrations, and its single points in four functionals and with spin–orbit coupling, and its ions at that structure, its Hartree–Fock orbitals and its dipole in small fields, in PySCF, 2 runs (11 atoms): 2,186 to 2,296 s each on 8 vCPUs (AMD EPYC, Intel Xeon).", "ωB97X-D3(BJ) relaxations of a cation, with its vibrations, and its single points in four functionals and with spin–orbit coupling, in PySCF, 2 runs (11 atoms): 4,557 to 4,639 s each on 8 vCPUs (AMD EPYC).", "ωB97X-D3(BJ) relaxations of an anion, with its vibrations, and its single points in four functionals and with spin–orbit coupling, in PySCF, 2 runs (11 atoms): 3,864 to 5,118 s each on 8 vCPUs (AMD EPYC, Intel Xeon).", "ωB97X-D3(BJ) relaxations of a neutral species, with its vibrations, and its single points in four functionals and with spin–orbit coupling, and its ions at that structure, its Hartree–Fock orbitals and its dipole in small fields, in PySCF, 2 runs (2 atoms): 21 to 27 s each on 4 vCPUs (AMD EPYC).", "ωB97X-D3(BJ) relaxations of a cation, with its vibrations, and its single points in four functionals and with spin–orbit coupling, in PySCF, 2 runs (2 atoms): 26 to 27 s each on 4 vCPUs (AMD EPYC).", "ωB97X-D3(BJ) relaxations of an anion, in PySCF, 2 runs (2 atoms): 14 s each on 4 vCPUs (AMD EPYC)."]}